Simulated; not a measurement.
{"step": "AlH2F* → AlH2* + F*", "face": "W(110)", "about": "Part of a network of reactions for the thermal atomic layer deposition of W on itself. The slab was cut from the crystal at rev-vdW-DF2's lattice (a = 3.172 Å), and is 6.7 Å thick, with its lowest 50% of atoms held. In rev-vdW-DF2's tests of this slab with Cl, CO and an adatom, a finer k-mesh than the energies' moved an energy of adsorption by up to 0.04 eV (2.1%), a wider cell (where the site was the same) by 0.010 eV (0.5%), and more held layers by 0.02 eV (0.8%), where the percentages are of those energies' mean size.", "method": "Plane-wave PAW DFT in our DFT code. rev-vdW-DF2 made the structures and vibrations, from starts that learned potentials proposed, and r²SCAN+rVV10, optB88-vdW and RPBE are single points on those structures. optB88-vdW is close kin to rev-vdW-DF2, so their agreement shows little, and RPBE has no dispersion, so it binds large fragments too weakly. A star marks what is adsorbed. Each fragment is alone in its cell on a clean face, where a film that grows is crowded and rough. Energies are electronic, with no zero-point energy unless they say so. The slab is W64, with its lowest 32 atoms held, in a cell of 1.14 nm² by 22.5 Å, with a dipole correction. Its k-mesh is 3×3 for structures and 3×3 for energies, which are extrapolated from a Gaussian smearing of 0.2 eV. Each energy had a search for lower electronic states. rev-vdW-DF2's also tested for a magnet, and the other methods have spin only where it found one. Wavenumbers are with the slab held still, so by the reduced mass the stretch of a bond to one of its atoms is too low, by up to about half where that atom is much the lighter. Reactants and products are each at their lowest found, and apart, from runs that aren't among those timed here. Free molecules and solids were relaxed in rev-vdW-DF2 too, in cells and meshes of their own, and each method has one cutoff for them and the slab. Atoms count as bonded within 1.22 times the sum of their covalent radii plus 0.1 Å, and hollows of different stacking aren't told apart.", "search": "The learned potential PET-MAD began 18 scans and 40 guesses with the bonds half made, and refined the lowest, which it also tried at 24 other places. Another learned potential climbed from 32 copies of the lowest tops. A second search began from a low pose of AlH2F* that DFT had relaxed, and DFT also tried pulling that apart. DFT tried 3 of the lowest paths, and a lower one may exist. Moves between sites and conformers are taken to be faster than the step. One calculator jumped between all these structures, which is the likely cause of any warning on its trajectory's energy.", "known_errors": ["Against 15 barriers of small molecules on Ru, Rh, Ir and NiAl, derived from measurements (three are those of functionals that match molecular beams, one of them RPBE), the mean absolute error was 0.41 eV (46% of the mean size) in rev-vdW-DF2, 0.50 (55%) in r²SCAN+rVV10, 0.35 (39%) in optB88-vdW and 0.16 (18%) in RPBE. On average rev-vdW-DF2 put the 7 from the gas 0.56 eV (77%) too low, the 5 splittings on the surface 0.29 eV (31%) too low and the 3 recombinations 0.28 eV (22%) too high. In rev-vdW-DF2, 29 differences between them of over 0.2 eV (0.87 on average) were 58% off, and 86% had the right sign. So rev-vdW-DF2 missed our pass mark (0.2 eV and 25%, with differences under 50% off and 85% right in sign). RPBE met it. Trends between faces are barely tested. No measured case had a halogen, a precursor or a large ligand, or was on Mo or a silicide.", "In all 26 whole reactions that were checked against tabulated enthalpies (of metal halides, carbonyls and RuO₄), all four methods put the way from the gaseous precursor to the film too far uphill, by a mean 1.6 to 1.9 eV a molecule (47% to 57% of the mean size). Their spread doesn't show this error, and how it's shared among the steps is unknown.", "A random 162 steps were searched again on PET-MAD alone, about three times as hard and from another seed. In rev-vdW-DF2 its top was over 0.1 eV lower (about 14% of a typical barrier) in 24, and that much higher in 11. Only 10 of the lower ones were converged saddles that lead to the products, and those were at most 0.5 eV lower.", "As a test of the program alone, VASP made r²SCAN+rVV10 single points on the same structures for 1099 steps of smaller fragments without spin. Its barriers differed from our DFT code's by a mean 0.004 eV (0.6% of their mean size), and by at most 0.03."], "outcome": "The top is a saddle that was converged on DFT's forces, with a negative curvature along its mode. DFT relaxations from its two sides gave the structures before and after it. Those could stop at 0.05 eV/Å, so either may be a shelf and no true minimum.", "top_above_the_reactants_eV": {"rev-vdW-DF2": 1.19, "r²SCAN+rVV10": 1.29, "optB88-vdW": 1.16, "RPBE": 1.29, "range": "0.13 eV, 11% of their mean size (0.13 eV without RPBE)"}, "top_above_the_free_molecule_eV": {"rev-vdW-DF2": -2.1, "r²SCAN+rVV10": -2.51, "optB88-vdW": -2.01, "RPBE": -1.58, "range": "0.93 eV, 45% of their mean size (0.50 eV without RPBE)", "signs": "agree"}, "reaction_energy_eV": {"rev-vdW-DF2": 0.99, "r²SCAN+rVV10": 1.05, "optB88-vdW": 0.97, "RPBE": 1.14, "range": "0.17 eV, 16% of their mean size (0.08 eV without RPBE)", "signs": "agree"}, "rates": {"about": "By transition-state theory, at kT/h over the highest in free energy of the top and the two sides, with no tunnelling, diffusion or count of equivalent paths. Where two fragments meet, a constant is per site, and is to be multiplied by both coverages. The adsorbate's atoms vibrate harmonically on a rigid slab, with imaginary modes and those under 50 cm⁻¹ raised to that, which understates the entropy of what is loosely bound.", "°C": [200, 300, 400], "forward": {"rev-vdW-DF2_zero_point_change_to_the_top_eV": -0.03, "rev-vdW-DF2_prefactor_over_the_top_at_300_°C_per_s": "3.1e+12", "log10_rate_constant_per_s": {"rev-vdW-DF2": [0.1, 2.3, 3.8], "r²SCAN+rVV10": [-1.0, 1.4, 3.1], "optB88-vdW": [0.5, 2.6, 4.1], "RPBE": [-1.0, 1.4, 3.1], "range": [1.5, 1.2, 1.0], "range_without_RPBE": [1.5, 1.2, 1.0]}}, "backward": {"rev-vdW-DF2_zero_point_change_to_the_top_eV": -0.01, "rev-vdW-DF2_prefactor_over_the_top_at_300_°C_per_s": "2.6e+12", "log10_rate_constant_per_s": {"rev-vdW-DF2": [10.4, 10.8, 11.0], "r²SCAN+rVV10": [9.9, 10.3, 10.6], "optB88-vdW": [10.5, 10.8, 11.1], "RPBE": [10.9, 11.2, 11.4], "range": [1.0, 0.9, 0.8], "range_without_RPBE": [0.6, 0.5, 0.5]}}, "from_the_gas": {"about": "Of an ideal gas that is trapped at every collision, and then either leaves or takes this step, on 15 sites a nm².", "collisions_per_site_and_s_at_10_Pa": [12000.0, 11000.0, 9800.0], "log10_chance_per_collision": {"rev-vdW-DF2": [0.0, 0.0, 0.0], "r²SCAN+rVV10": [0.0, 0.0, 0.0], "optB88-vdW": [0.0, 0.0, 0.0], "RPBE": [0.0, 0.0, 0.0], "range": [0.0, 0.0, 0.0], "range_without_RPBE": [0.0, 0.0, 0.0]}}}, "in_rev-vdW-DF2": {"apart": {"AlH2F*": "Al to 3 W; H to 1 W (×2)", "AlH2*": "Al to 4 W; H to 1 W", "F*": "F to 2 W"}, "along_the_path": {"before": {"eV_against_the_top_on_the_structures_mesh": -0.42, "parting_Al1–F2_Å": 1.81, "bonded": "Al to 3 W; F to 1 W; H to 1 W"}, "top": {"eV_against_the_top_on_the_structures_mesh": 0.0, "parting_Al1–F2_Å": 3.17, "bonded": "Al to 4 W; F to 1 W; H to 1 W"}, "after": {"eV_against_the_top_on_the_structures_mesh": -0.21, "parting_Al1–F2_Å": 3.59, "bonded": "Al to 4 W; F to 2 W; H to 1 W"}}, "at_the_top": {"bonds_to_the_slab_Å": {"Al1–W(s)": [2.64, 2.69, 2.89, 3.18], "F2–W(s)": [1.96], "H4–W(s)": [1.82]}, "own_bonds_Å": {"Al1–H3": 1.58, "Al1–H4": 1.81}, "bader_charge_e": -0.4, "bader_charges_e": {"Al1": 1.54, "F2": -0.69, "H3": -0.68, "H4": -0.59}, "work_function_eV": {"clean": 5.02, "with_it": 5.22}, "d_band_centre_of_the_bonded_atoms_when_clean_eV": 0.0, "largest_move_of_a_slab_atom_Å": 0.16, "wavenumbers_cm-1": "75i 93 112 176 295 362 384 460 491 1035 1576 1888", "structure_Å": "Al1 0.00 0.00 2.13; F2 2.40 -2.06 1.97; H3 0.11 0.14 3.71; H4 -0.48 -1.73 1.85; W(s) -0.72 -1.47 0.06; W(s) -1.60 1.16 0.03; W(s) 2.06 -1.40 0.15; W(s) 1.17 1.17 0.01"}}, "notes": ["No barrier was sought between the gas and its adsorbed state."], "run_times": ["a search for a fragment's poses with the learned potential PET-MAD (68 atoms): 193 s on 16 vCPUs (Intel Xeon).", "a search for a step's saddles with the learned potential PET-MAD, 2 runs (68 atoms): 883 to 1,267 s each on 16 vCPUs (AMD EPYC, Intel Xeon).", "rev-vdW-DF2 search for a saddle and its ends in our DFT code, with the learned potential PET-MAD choosing the steps, 3 runs (68 atoms): 800 to 1,213 s each on 16 vCPUs (AMD EPYC, Intel Xeon).", "rev-vdW-DF2 relaxation of a slab in our DFT code (64 atoms): 78 s on 16 vCPUs (Intel Xeon).", "rev-vdW-DF2 single point on a slab in our DFT code, with a search for lower electronic states, 3 runs (64 to 68 atoms): 35 to 337 s each on 16 vCPUs (AMD EPYC).", "r²SCAN+rVV10 single point on a slab in our DFT code, with a search for lower electronic states, 2 runs (64 to 68 atoms): 196 to 199 s each on 16 vCPUs (AMD EPYC, Intel Xeon).", "optB88-vdW single point on a slab in our DFT code, with a search for lower electronic states, 2 runs (64 to 68 atoms): 75 to 80 s each on 16 vCPUs (AMD EPYC).", "RPBE single point on a slab in our DFT code, with a search for lower electronic states, 2 runs (64 to 68 atoms): 36 s each on 16 vCPUs (AMD EPYC).", "searches for saddles and their ends with a learned potential, and not DFT (68 atoms): 14 s on one shared H100.", "rev-vdW-DF2 force constants of an adsorbate by finite differences in our DFT code (68 atoms): 1,109 s on 16 vCPUs (Intel Xeon)."]}